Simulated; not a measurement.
{"formula": "C4H7KO6", "space_group": "Cc", "property": "large polarons", "method": {"name": "r²SCAN+rVV10, by Fröhlich's model and Feynman's solution of it, from the band masses, the Born charges and the vibrations at Γ, with the response to a field in r²SCAN", "program": "dft", "known_error": "In our tests on six simple semiconductors and halides, the electrons' coupling lay within 20% of the value that follows from measurements in five (listed by Devreese, arXiv:cond-mat/0004497) and was half of it in CuCl (whose measured phonon we took from memory), and holes, edges of d or f bands and compounds of Pb, Bi or Po weren't tested."}, "notes": ["Masses are in electron masses, at the polar phonons' energy from each band edge, and α is the Fröhlich coupling. The model leaves out short-range forces, which can trap a carrier whatever its α.", "Here k is in the reciprocal vectors of the cell that is given.", "The remaining notes are on the crystal's structure and ground state.", "The gap in r²SCAN+rVV10 is typically 20 to 30% too narrow, by our tests."], "caution": "Some of these results are doubtful; see the notes after them.", "structure": {"cell": {"a": 10.377, "b": 10.303, "c": 7.541, "beta": 121.08}, "sites": [["K", "4a", 0.0027, 0.0634, 0.0018], ["H", "4a", 0.0326, 0.3095, 0.6596], ["H", "4a", 0.157, 0.4378, 0.6864], ["H", "4a", 0.1744, 0.3237, 0.2513], ["H", "4a", 0.2821, 0.0542, 0.7719], ["H", "4a", 0.3632, 0.2801, 0.7964], ["H", "4a", 0.3126, 0.104, 0.0829], ["H", "4a", 0.4237, 0.121, 0.325], ["C", "4a", 0.1488, 0.3436, 0.7464], ["C", "4a", 0.1865, 0.2313, 0.4896], ["C", "4a", 0.2026, 0.3565, 0.9753], ["C", "4a", 0.247, 0.2445, 0.7201], ["O", "4a", 0.1038, 0.142, 0.3868], ["O", "4a", 0.1055, 0.3313, 0.0279], ["O", "4a", 0.2263, 0.3273, 0.4145], ["O", "4a", 0.2367, 0.127, 0.8086], ["O", "4a", 0.3285, 0.082, 0.2189], ["O", "4a", 0.3352, 0.388, 0.0974]], "relaxed_in": "r²SCAN+rVV10", "starting_structure": "a measured one from the Crystallography Open Database"}, "values": {"electron_frohlich_coupling": 7.0, "electron_polaron_binding_meV": null, "electron_polaron_mass_m_e": null, "hole_frohlich_coupling": 15.0, "hole_polaron_binding_meV": null, "hole_polaron_mass_m_e": null, "mean_longitudinal_polar_phonon_meV": 55}, "ground_state": {"method": "r²SCAN+rVV10", "program": "dft", "energy_above_hull_meV_per_atom": 103, "magnetic_order": "none"}, "notes_on_the_results": {"notes": ["ε∞ is 2.35 and ε₀ is 4.56, and 1/ε∞ − 1/ε₀, as a mean over directions, is 0.207. The longitudinal polar modes that screen most lie between 15 and 272 meV. One mean stands for them only roughly.", "Electrons, at Γ: the conductivity mass is 3.3, and α uses ⟨√m⟩² = 3.4. Summed over the polar modes, α is 7.00, and with a mean phonon of 54 meV the length √(ħ/2mω) is 4.5 Å. The polaron is bound by 439 meV, and its mass is 59. The polaron's binding and mass count as no value, since so strongly coupled a carrier may well trap itself and hop, which a large polaron's model doesn't describe.", "Holes, at a point near k = (0.42, 0, −0.6): the conductivity mass is 13, and α uses ⟨√m⟩² = 15. Summed over the polar modes, α is 15.04, and with a mean phonon of 53 meV the length √(ħ/2mω) is 2.2 Å. The polaron is bound by 1430 meV, and its mass is 15000. By direction and band, the masses run from about 7.1 to 42 or more, so one mass stands for them only roughly. The polaron's binding and mass count as no value, since so strongly coupled a carrier may well trap itself and hop, which a large polaron's model doesn't describe."]}, "run_times": {"this_property": ["r²SCAN+rVV10 finite-difference Γ-point phonons with their ground state (36 atoms, 32 k-points): 8.0 min on 16 vCPUs (Intel Xeon).", "r²SCAN DFPT permittivity and Born charges with their ground state (36 atoms, 32 k-points, further k-points of its own for the field's response): 14 s on 16 vCPUs (AMD EPYC).", "r²SCAN+rVV10 single point with band energies, 3 runs (36 atoms, 32 k-points): from 8 s (bands at 1 k-point) to 46 s (bands at 197 k-points) on 16 vCPUs, summing to 67 s.", "Together these used 2.5 vCPU-hours."]}}